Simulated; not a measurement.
{"property": "XPS core-level shifts at a defect", "host": "cubic BN", "formula": "BN", "space_group": "F-43m", "defect": "a vacancy of N", "symbol": "v_N(-1)", "charge": -1, "series": ["Core-level shifts of the host's atoms around native defects in cubic BN"], "method": "Every value is calculated by DFT, and not measured, in the plane-wave PAW program VASP 6.6.1. The cell has 216 sites, on a lattice from r²SCAN in our DFT code, with one mean-value k-point, a cutoff of 410 eV and the PAW files B_GW and N. The start is the lowest state of this charge in an earlier search of many sites, shapes and spins, in r²SCAN and HSE06. Its relaxation is in the meta-GGA r²SCAN, as a closed shell. That state's bonds, charges and core levels are used to choose at most three atoms, within 5.5 Å of the defect. On that structure, r²SCAN, the screened hybrid HSE06 and the GGA PBEsol give each one's binding energy as the difference of two total energies (ΔSCF), without and with a whole core hole. Its electron leaves the cell, the valence electrons relax, and the atoms and the other core electrons are held. The hole has no spin, and there is no spin–orbit coupling. Such an energy holds a constant of the PAW file, so only its shift is given, from a reference in the same supercell. Our own code aligns each cell with the perfect one by its far atoms' core levels, and takes out the potential of a charged defect's images, as Kumagai and Oba's point charges (Phys. Rev. B 89, 195205) in the crystal's calculated static permittivity. Bader charges are from critic2, with the smooth valence density summed in the whole density's basins, so they can differ from all-electron ones. The warm-ups start from neutral atoms' density, which in a charged cell draws a harmless warning from VASP's mixer (BRMIX).", "definitions": "A positive shift is to a higher binding energy. It's that between two peaks of one sample, with one Fermi level, in the limit of few defects. A defect that moves the Fermi level also moves all the peaks together, which isn't counted. A charged defect's own potential is counted, with no screening by free carriers or by a nearby defect of the other sign. The initial-state part is from the Kohn–Sham core level in the ground state, and the screening part is the rest, which is negative where the electrons screen the hole better than at the reference. The final state is the one that an SCF with a closed shell reached, and there are no satellites, widths or intensities. Few atoms lie beside a dilute defect, so a shift doesn't show that its peak could be seen. A small v is a vacancy.", "lab_check": "This method missed its lab check, whose mark was a mean miss of 25%. On 36 shifts of a host's atom with one or two known bonds changed, r²SCAN's mean miss was 0.63 eV, or 56% of the measured shifts' mean size (59% in HSE06 and 52% in PBEsol). Of the 34 that were measured at 0.3 eV or more, it gave 33 the right sign and 1 almost no shift, but it gave the smaller shift of Si–H in silicon the wrong sign. All are lines of O, C, Si, Ge or As, so no metal's line was checked, and none was measured at a lone defect in a bulk crystal. They are of the same bond at a surface, at an interface or in a film, where its strain, screening and charge differ. Our shift was too large in 13 of the 14 where our defect was charged (mostly O–H), and too small in 15 of the 22 where it was neutral. On 6 shifts between two forms of a guest, mostly in heavily doped or implanted samples, r²SCAN's mean miss was 2.55 eV (89%), with every sign right. Most of that miss is from two shifts in SiO₂ between forms of opposite charge, which it made about 2.5 times too large.", "known_error": "In our tests in r²SCAN, a cell about twice as large moved 35 shifts at 16 charged defects by a mean 0.02 eV (1.5% of their mean size) and at most 0.08, and 12 shifts at 6 neutral ones by a mean 0.04 eV (6%) and at most 0.15, at a deep defect in silicon. A cutoff of 600 eV with harder PAW files for the light elements moved 20 shifts by a mean 0.01 eV (0.7%). Like atoms' core levels in the perfect cells differ by up to 0.04 eV, and mostly by under 0.01, so a shift of under 0.1 eV means little. Searching 61 defects again, with three times the random moves, found a lower state at 7 of their 183 stable charges (4%).", "notes": ["Any electrons in the empty site are counted in its neighbours' Bader charges, and can be shared out unevenly among like atoms, so only their sum is reliable.", "In our test on one pair of gas molecules, the frozen core of this PAW file for B made the B 1s shift 7% larger than all-electron ΔSCF's in PySCF."], "lines": [{"line": "B 1s", "atom": "B4", "which": "the B whose bonds the defect changes most, or one of several such, which is on or near a site of its own, 1.5 Å from the nearest part of the defect", "neighbours_in_r²SCAN": "3 N at 1.54 to 1.80 Å and 1 B at 2.01 Å", "Bader_charge_in_r²SCAN_e": 1.49, "against": "the line of B in the perfect crystal", "shift_eV": {"r²SCAN": -1.94, "HSE06": -1.86, "PBEsol": -1.81}, "agreement_between_methods": "The three methods agree on the sign. They span 0.13 eV, or 7% of their mean size.", "parts_in_r²SCAN_eV": {"initial_state": -1.14, "screening": -0.8}, "alignment_and_images_included_in_r²SCAN_eV": -0.57, "reference_sites_in_r²SCAN": [{"neighbours": "4 N at 1.56 Å", "Bader_charge_e": 2.19}]}, {"line": "N 1s", "atom": "N14", "which": "of the N at and around the defect, the one with the largest initial-state shift, which is on or near a site of its own, 2.6 Å from the nearest part of the defect", "neighbours_in_r²SCAN": "4 B at 1.54 to 1.56 Å", "Bader_charge_in_r²SCAN_e": -2.23, "against": "the line of N in the perfect crystal", "shift_eV": {"r²SCAN": -0.82, "HSE06": -0.83, "PBEsol": -0.81}, "agreement_between_methods": "The three methods agree on the sign. They span 0.02 eV, or 2% of their mean size.", "parts_in_r²SCAN_eV": {"initial_state": -0.78, "screening": -0.04}, "alignment_and_images_included_in_r²SCAN_eV": -0.56, "reference_sites_in_r²SCAN": [{"neighbours": "4 B at 1.56 Å", "Bader_charge_e": -2.19}]}], "structure_in_r²SCAN": {"shape": "A 4-fold site of N is empty. Of the host's other atoms, these have drawn together: B–B from 2.55 to 2.01 Å and B–B from 2.55 to 2.01 Å.", "largest_force_eV_per_Å": 0.02, "triplet_above_the_closed_shell_at_this_structure_and_k_point_eV": 2.58, "nearest_and_most_shifted_atoms": {"columns": "atom, x, y and z (Å from the defect's middle), Bader charge (e), and initial-state shift (eV; B 1s and N 1s) from its own site in the perfect crystal, or for one of the defect's own atoms from its reference", "rows": ["B1 -0.707 -0.705 -1.060 +1.49 -1.12", "B2 0.710 -0.709 1.059 +1.49 -1.13", "B3 -0.711 0.712 1.059 +1.49 -1.13", "B4 0.711 0.713 -1.060 +1.49 -1.14", "N5 1.741 -1.739 0.000 -2.14 -0.74", "N6 -1.742 -1.740 0.000 -2.14 -0.75", "N7 1.741 1.743 -0.001 -2.14 -0.74", "N8 -1.741 1.744 0.000 -2.14 -0.74", "N9 0.019 -1.804 -1.863 -2.23 -0.78", "N10 -0.018 -1.805 1.863 -2.23 -0.78", "N11 1.807 0.020 1.863 -2.23 -0.78", "N12 -1.806 0.021 -1.863 -2.23 -0.78", "N13 -1.807 -0.016 1.863 -2.23 -0.78", "N14 1.808 -0.016 -1.864 -2.23 -0.78", "N15 0.018 1.809 1.863 -2.23 -0.78", "N16 -0.018 1.810 -1.864 -2.23 -0.78"]}, "primitive_cell_Å": ["1.8049 -1.8049 0.0000", "-1.8049 0.0000 -1.8049", "1.8049 1.8049 0.0000"], "supercell_matrix": [[-3, 0, 3], [-3, 0, -3], [-3, -6, -3]], "nearest_image_Å": 10.8}, "run_times": ["r²SCAN relaxation in VASP, with core levels and a triplet's single point (215 atoms): 405 s on 16 vCPUs (AMD EPYC).", "r²SCAN relaxation of the perfect cell in VASP, with core levels (216 atoms): 154 s on 16 vCPUs (AMD EPYC).", "r²SCAN single point in VASP, and its Bader charges in critic2, 2 runs (215 to 216 atoms): 91 to 168 s each on 16 vCPUs (AMD EPYC, Intel Xeon).", "r²SCAN single points without a core hole and with each, in VASP, from a semilocal warm-up, 3 runs (215 to 216 atoms): 161 to 410 s each on 16 vCPUs (AMD EPYC, Intel Xeon).", "HSE06 single point without a core hole, in VASP, from a semilocal warm-up, 2 runs (215 to 216 atoms): 441 to 555 s each on 16 vCPUs (AMD EPYC, Intel Xeon).", "HSE06 single point with a core hole, in VASP, from a semilocal warm-up, 4 runs (215 to 216 atoms): 319 to 511 s each on 16 vCPUs (AMD EPYC, Intel Xeon).", "PBEsol single points without a core hole and with each, in VASP, from a semilocal warm-up, 3 runs (215 to 216 atoms): 101 to 156 s each on 16 vCPUs (AMD EPYC).", "PBEsol single point without a core hole, in VASP, from a semilocal warm-up (216 atoms): 150 s on 16 vCPUs (AMD EPYC)."]}